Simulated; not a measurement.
{"formula": "Al2MoO6", "space_group": "P4_2/mnm", "property": "point defect", "of": {"defect": "N on O's site", "site": ["O", "8j", 0.3019, 0.3019, 0.3338]}, "method": {"name": "r²SCAN supercell at one k-point, searched from several starting structures in PBEsol, corrected for its size, and set against HSE06's band edges", "program": "VASP 6.6.1, with our DFT code for the band edges and the permittivity, and pydefect 0.10.1 for the correction", "known_error": "Twenty-four acceptors' levels were 0.26 eV from measured ones on average, and mostly too deep; formation energies were 0.5 eV off for Schottky and Frenkel pairs, nearly all in halides, and a like calculation of neutral oxygen vacancies was 0.8 eV off."}, "notes": ["The remaining notes are on the crystal's structure and ground state.", "The gap in r²SCAN is typically 20 to 30% too narrow, by our tests."], "caution": "Some of these results are doubtful; see the notes after them.", "structure": {"cell": {"a": 4.487, "c": 8.572}, "sites": [["Al", "4e", 0, 0, 0.336], ["Mo", "2a", 0, 0, 0], ["O", "4f", 0.305, 0.305, 0], ["O", "8j", 0.3019, 0.3019, 0.3338]], "relaxed_in": "r²SCAN", "starting_structure": "a calculated one from the Alexandria database"}, "values": {"host_band_gap_eV": 2.21, "stable_charges": null, "transition_levels": [{"charges": "+3/+1", "above_valence_band_eV": null, "below_conduction_band_eV": null}, {"charges": "+1/0", "above_valence_band_eV": null, "below_conduction_band_eV": null}, {"charges": "0/-1", "above_valence_band_eV": 1.03, "below_conduction_band_eV": 1.18}], "formation_energy_with_fermi_level_at_valence_band_top_eV": {"+3": 1.47, "+2": 2.47, "+1": null, "0": 3.71, "-1": 4.74}, "formation_energy_with_fermi_level_in_mid_gap_eV": 3.63, "growth_for_these_energies": {"favours_the_defect": "most", "chemical_potentials_from_elements_at_0_K_eV": {"N": -1.03, "O": -2.06}, "in_equilibrium_with": ["the phases into which the crystal would decompose, in its place", "N₂ gas at 1000 K and 1 bar", "solid Al₂O₃ from the Materials Project", "solid Al₂Mo₃O₁₂ from the Materials Project", "solid Mo₄O₁₁ from OQMD"]}, "unpaired_electrons": {"+3": 0, "+1": 0, "0": 1, "-1": 0}, "capture_of_a_carrier": {"charge_before": 0, "captures": "electron", "zero_phonon_line_eV": 1.18, "relaxation_energy_eV": 1.23, "mean_phonon_energy_meV": 70, "huang_rhys_factor": 17.7, "classical_barrier_to_nonradiative_capture_eV": 0.0, "emission_peak_if_radiative_eV": null, "emission_width_at_300_K_eV": null}}, "ground_state": {"method": "r²SCAN", "program": "our DFT code", "energy_above_hull_meV_per_atom": 60, "magnetic_order": "none"}, "notes_on_the_results": {"notes": ["Charges from +3 to −1 were calculated, in a supercell of 90 atoms whose images lie 9.7 Å apart. There, at one mean-value k-point, away from Γ, VASP relaxed 18 defect structures with PBEsol, and then, with r²SCAN, the best at each charge that the defect held. A relaxation stops, often at its first step in the second functional, once it is predicted to gain under 4 meV more in the first or 8 meV in the second, and that gain is counted. One that runs out of steps may have up to 50 meV left. The size correction (after Kumagai and Oba) uses a static permittivity of 25. Of two sites it is on the one that is lowest at a charge of −1, by 0.44 eV in PBEsol. Its other charges were started only there, and on another site its levels may differ.", "Aligned by the mean electrostatic potential, HSE06's valence-band top lies 0.77 eV below r²SCAN's, and its conduction-band bottom 0.22 eV above r²SCAN's, whose gap is 1.22 eV with the supercell's settings. Unless it is said below, a deep level stays put while those edges move, so its depth changes by that edge's shift.", "At a charge of −1, it has 1 Mo at 1.73 Å and 2 Al at 1.94 to 2.04 Å, where O had 1 Mo at 1.90 Å and 2 Al at 1.92 Å. At a charge of 0, with one unpaired electron and 57% of the atoms' spin on one N, it has 1 Mo at 1.90 Å and 2 Al at 1.96 to 2.07 Å, where O had 1 Mo at 1.90 Å and 2 Al at 1.92 Å. At a charge of +3, it has 1 O at 1.22 Å, 1 Al at 1.81 Å and 1 Mo at 2.01 Å, where O had 1 Mo at 1.90 Å and 2 Al at 1.92 Å (of which 1 Al is now 3.87 Å away), and lies 1.7 Å off the site.", "These energies put the crystal 60 meV per atom above its competing phases of other formulas, so it is taken as level with them, which narrows the chemical potentials' range or fixes them.", "At a charge of 0 the defect can capture an electron from the conduction-band bottom, which frees 1.18 eV. The atoms then move, by 1.9 amu^½ Å in mass-weighted distance, and give 1.23 eV to phonons, which is more than that, so it gives off no light. Of that relaxation, 0.29 eV is the correction for the cell's size, mostly for the ions' polarisation beyond it. The motion and its forces are only those within the cell. By the forces that set off that motion, the phonons' mean energy is 70 meV, and so the Huang–Rhys factor is 18. The two states' parabolas cross 0.00 eV up, which is the classical barrier to capture without light. Any error in HSE06's gap passes into these energies. Stiff modes rule the phonons' mean energy, so the Huang–Rhys factor is a lower bound. The electron is taken from its band's edge, though by this method it first traps itself in this crystal, by 0.27 eV, which would lower the zero-phonon line by as much. In our tests in GaN, this method's emission peaks were 0.15 to 0.9 eV too low.", "The closed shell at a charge of +1 came out unstable beside a stable open one, from whose structure it wasn't started. So a lower form or spin of it may have been missed, and its energy and levels aren't settled.", "These numbers aren't settled, and are only for information. The charges that came out stable are +3, 0 and −1. With the Fermi level at the valence-band top, the formation energy came out at 4.00 eV at a charge of +1. Counted from the valence-band top, the runs put the level (+3/0) at 0.74 eV.", "N₂ and O₂ are taken as no richer than at 1000 K and 1 bar, and all else is at 0 K. No growth is in equilibrium with so unstable a crystal. Its own atoms' chemical potentials are on average 0.06 eV higher than those that are used, and one element's may be many times that, which would shift the formation energies, but not the levels.", "Its structure at a charge of +1 isn't described here, and may differ by bonds that are broken or made. Only the nearest neighbours are listed, so longer bonds may be left out."]}, "run_times": {"this_property": ["Our DFT code, r²SCAN single point (18 atoms, 75 k-points): 9 s on 4 vCPUs (AMD EPYC).", "Our DFT code, HSE06 single point (18 atoms, 108 k-points): 31 s on 16 vCPUs (AMD EPYC).", "Our DFT code, r²SCAN single point with band energies (18 atoms, 128 k-points, bands at 4 k-points): 13 s on 4 vCPUs (Intel Xeon Platinum 8375C).", "Our DFT code, r²SCAN DFPT Γ-point phonons, permittivity and Born charges with their ground state (18 atoms, 128 k-points, further k-points of its own for the field's response): 5 s on one H100 GPU.", "pydefect, finite-size charge corrections, 28 runs: 1 to 5 s each on 4 vCPUs, summing to 67 s.", "Its runs, timed or not, include those on the perfect crystal, and any on an element, but not those behind its hull of competing phases."]}}